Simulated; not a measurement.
{"formula": "Sr2AgGa4Ge3", "space_group": "P-4m2", "property": "orbital make-up of the electronic states", "method": {"name": "r²SCAN, with Löwdin's projections of the states", "program": "our DFT code", "known_error": "In our tests on 61 crystals, our DFT code and VASP agreed within 0.05 eV on a centre and 1 point on a share nine times in ten, but another choice of orbitals often changes a share by 10 to 60% of itself, and typically moves a centre by 0.1 eV, or by 0.3 for an early metal's d and 0.7 for a metal's p."}, "notes": ["Our DFT code projects the states on free atoms' orbitals, made orthogonal by Löwdin's method, and our own script averages over energy, so counts and shares are approximate.", "A shell's centre is the mean energy of the middle 80% of its filled states, over all its element's atoms, and its marks are the means around their 10% and 90% points. Its count includes its share of the bonds, so a formally empty shell has one too.", "Energies are from the Fermi level, and states are counted down to −12 eV, or −17 for Ga 4s, Ga 4p, Ge 4s and Ge 4p. A shell may have gaps between its marks, so its centre is a mean and needn't be a level. Weight in a distant band can pull a mark far out, and the centre too.", "Densities of states are of both spins, and are converged to about 5%, except beside narrow peaks and in dips. Those at the Fermi level are averaged over about 0.1 eV, so beside a steep edge they take in its tail.", "The rest of the states lies in shells that aren't named, such as most elements' outer s, or in no orbital, as between the atoms. Most metals' empty p shells aren't projected on, so their neighbours' counts and shares take in part of that weight.", "The empty d shell of Sr is projected on for the shares, and not for the counts.", "The d shell of Sr is wide enough to take in part of the neighbours' states, so its weight at the Fermi level can be too high."], "values": {"filled_shells": {"Ag 4d": {"electrons_per_atom": 9.8, "centre_eV": -5.35, "lower_mark_eV": -6.1, "upper_mark_eV": -4.4}, "Ga 4s": {"electrons_per_atom": 1.3, "centre_eV": -6.47, "lower_mark_eV": -10.6, "upper_mark_eV": -1.5}, "Ga 4p": {"electrons_per_atom": 2.2, "centre_eV": -3.76, "lower_mark_eV": -9.7, "upper_mark_eV": -0.7}, "Ge 4s": {"electrons_per_atom": 1.4, "centre_eV": -8.84, "lower_mark_eV": -11.1, "upper_mark_eV": -3.2}, "Ge 4p": {"electrons_per_atom": 3.0, "centre_eV": -3.65, "lower_mark_eV": -7.4, "upper_mark_eV": -1.1}}, "states_at_the_fermi_level_per_eV_per_atom": 0.3, "mean_states_per_eV_per_atom_in_ranges_from_the_fermi_level": {"−1.5 to 0 eV": 0.32, "−0.3 to 0 eV": 0.3, "0 to 0.3 eV": 0.26, "0 to 1.5 eV": 0.37}, "shares_at_the_fermi_level_percent": {"Ga 4p": 37, "Sr 4d": 17, "Ge 4p": 17, "Ga 4s": 13, "Ge 4s": 7, "Ag 4d": 2, "the rest": 8}, "states_at_the_fermi_level_per_eV_per_atom_of_its_element": {"Sr 4d": 0.26, "Ag 4d": 0.054, "Ga 4s": 0.096, "Ga 4p": 0.28, "Ge 4s": 0.066, "Ge 4p": 0.17}}, "structure": {"cell": {"a": 4.593, "c": 10.291}, "sites": [["Sr", "2g", 0, 0.5, 0.2482], ["Ag", "1a", 0, 0, 0], ["Ga", "1c", 0.5, 0.5, 0.5], ["Ga", "1d", 0, 0, 0.5], ["Ga", "2g", 0, 0.5, 0.8712], ["Ge", "1b", 0.5, 0.5, 0], ["Ge", "2g", 0, 0.5, 0.6239]], "relaxed_in": "r²SCAN", "starting_structure": "a calculated one from the Alexandria database"}, "ground_state": {"method": "r²SCAN", "program": "our DFT code", "energy_above_hull_meV_per_atom": 71, "magnetic_order": "none"}, "notes_on_the_results": {"notes": ["Within 1.5 eV of the Fermi level the density of states, per eV and atom and averaged over about 0.1 eV, is highest (0.52) at +0.80 eV. Within 1.5 eV of the Fermi level it is lowest (0.21) at −0.30 eV."]}, "run_times": {"this_property": ["Our DFT code, r²SCAN single point with density of states, 2 runs (10 atoms, 256 k-points, 1,372-point k-mesh for the density of states): 42 to 57 s each on 16 vCPUs (Intel Xeon).", "Of these, the runs added for the analysis of the shells (methods run: r²SCAN) used 11 vCPU-minutes.", "Of these, the runs added for the analysis of the Fermi level (methods run: r²SCAN) used 15 vCPU-minutes.", "A calculation may also rest on runs that weren't added for it."]}}